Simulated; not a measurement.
{"formula": "SbSe2", "space_group": "C2/m", "property": "self-trapping of a carrier as a small polaron", "of": {"carrier": "hole"}, "method": {"name": "r²SCAN+rVV10 supercell at one k-point, searched from several distortions in PBEsol, with the carrier's self-interaction avoided by taking its energy from an orbital of the distorted, neutral cell and its forces from a run with a twentieth of it", "program": "VASP 6.6.1, with our DFT code for the permittivities", "known_error": "In 34 cases in oxides and halides, of which only three were free holes, it agreed with measurement on whether a carrier traps itself."}, "notes": ["A starting distortion around a single atom was calculated for Se and Sb.", "The values leave out spin–orbit coupling.", "The remaining notes are on the crystal's structure and ground state.", "Without spin–orbit coupling, a narrow gap in r²SCAN+rVV10 of a compound of Sb, Te, Hg or Tl can be too wide as well as too narrow."], "caution": "The crystal's structure or ground state is in some doubt; see the notes after the results.", "structure": {"cell": {"a": 11.287, "b": 4.031, "c": 7.951, "beta": 109.73}, "sites": [["Sb", "4i", 0.1056, 0, 0.3264], ["Se", "4i", 0.3463, 0, 0.3961], ["Se", "4i", 0.389, 0, 0.927]], "relaxed_in": "r²SCAN+rVV10", "starting_structure": "a calculated one from the Alexandria database"}, "values": {"trapping_energy_eV": 0.0}, "ground_state": {"method": "r²SCAN+rVV10", "program": "our DFT code", "energy_above_hull_meV_per_atom": 10, "magnetic_order": "none"}, "notes_on_the_results": {"notes": ["The supercell has 48 atoms, and its images lie 11.3 Å apart. In that cell, at one mean-value k-point, away from Γ, VASP relaxed six starting distortions with PBEsol, in which none bound the hole, and then the likeliest of them with r²SCAN+rVV10. In r²SCAN+rVV10, at that k-point, the undistorted cell's highest filled orbital is 82% on Se and 18% on Sb, counting only what lies within spheres about the atoms.", "No self-trapped hole was found. From the likeliest starting structure it spread too far to count as localised in both functionals, even when the forces that it exerts on the atoms were artificially increased. So the trapping energy is given as 0. A large polaron, wider than the cell, isn't ruled out.", "The remaining notes are on the crystal's structure and ground state.", "The crystal lies 10 meV per atom above another structure of this formula, one built by analogy with a form of BiSe₂, in space group C2/m too but with its atoms arranged differently."]}, "run_times": {"this_property": ["Our DFT code, r²SCAN single point, 2 runs (6 atoms): 6 s (60 k-points) and 11 s (240 k-points) on 4 vCPUs (AMD EPYC).", "Our DFT code, r²SCAN single point with band energies, 5 runs (6 atoms, 60 k-points): from 6 s (bands at 11 k-points) to 11 s (bands at 114 k-points) on 4 vCPUs (AMD EPYC), summing to 42 s.", "Our DFT code, r²SCAN DFPT Γ-point phonons, permittivity and Born charges with their ground state (6 atoms, 144 k-points, 450-point k-mesh for the density and further k-points of its own for the field's response): 95 s on 16 vCPUs (AMD EPYC).", "Our DFT code, r²SCAN DFPT Γ-point phonons with their ground state (6 atoms, 576 k-points): 47 s on 16 vCPUs (AMD EPYC).", "pydefect, finite-size charge corrections: 4 s on 4 vCPUs (AMD EPYC)."]}}